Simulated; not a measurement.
{"formula": "Fe2AlO4", "space_group": "I-4m2", "property": "piezoelectric response", "method": {"name": "PBEsol+U (U = 3.5 eV on Fe), from the Berry phases and stresses of strained cells, the Born charges and the vibrations at Γ, at 0 K", "program": "dft", "known_error": "In our tests of r²SCAN on three crystals like wurtzite, d₃₃ was 2 to 20% from the measured one, and a soft crystal's coefficients, or those whose electrons' and atoms' parts largely cancel, can be much further off; none of those tests was on a magnet or was in PBEsol+U."}, "notes": ["The remaining notes are on the crystal's structure and ground state.", "In our tests on oxides, the gap in r²SCAN with a U missed measured ones by 0.5 eV on average, and was about as often too wide as too narrow.", "r²SCAN+U can choose the wrong magnetic order, or give one to a crystal that really has none.", "With a U, an order of the d orbitals can distort a crystal far more than it really does."], "caution": "The crystal's structure or ground state is in some doubt; see the notes after the results.", "values": {"largest_longitudinal_e_C_per_m2": null, "largest_longitudinal_d_pC_per_N": null, "largest_shear_d_pC_per_N": null, "size_of_hydrostatic_d_pC_per_N": null, "largest_longitudinal_g_mV_m_per_N": null, "largest_thickness_coupling_k2_percent": null, "largest_shear_thickness_coupling_k2_percent": null, "largest_clamped_film_e31f_C_per_m2": null, "largest_harvesting_figure_GPa": null, "e_C_per_m2": null, "d_pC_per_N": null}, "structure": {"cell": {"a": 5.88, "c": 8.252}, "sites": [["Fe", "8i", 0.2445, 0, 0.3742], ["Al", "2a", 0, 0, 0], ["Al", "2c", 0, 0.5, 0.25], ["O", "8i", 0.2482, 0, 0.1271], ["O", "8i", 0.2542, 0, 0.6231]], "relaxed_in": "r²SCAN+U (U = 2.5 eV on Fe)", "starting_structure": "a calculated one from the Materials Project"}, "ground_state": {"method": "r²SCAN+U", "program": "dft", "energy_above_hull_meV_per_atom": 63, "magnetic_order": "antiferromagnetic", "kind_of_order_is_decided_in_this_method": false}, "notes_on_the_results": {"notes": ["No reliable coefficients were found. In r²SCAN+U the gap is under 0.3 eV, so the crystal was relaxed again in PBEsol+U, with a U of 3.5 eV on Fe. These results are for that crystal, and the structure that is given is the one from which it began. The new cell is 0.2% smaller, and its gap on the k-mesh is 0.16 eV. A vibration at Γ is imaginary, at 521i cm⁻¹, so in PBEsol+U the crystal would distort, unless zero-point motion or heat holds it. The response to a strain is given only at a minimum. That vibration's kinetic energy is 92% O. Moving the atoms along the vibration at 521i cm⁻¹ would lower the space group to Cm or C2, or further, depending on how its components are combined.", "Its numbers would have been too unsure to count in any case. In PBEsol+U the least direct gap is only 0.20 eV, under our limit of 0.3 eV, below which the response to a field may not be converged. The response to a field didn't converge with the k-points. The DFT code puts the error of ε∞ at 4.1.", "The remaining notes are on the crystal's structure and ground state.", "The crystal's structure is within 0.1 Å of space group Fd-3m.", "The crystal's relaxation began in space group Fd-3m with 14 atoms in the primitive cell, and didn't keep that symmetry.", "Another structure of this formula, one from the Materials Project in space group Imma, which starts out like the crystal and relaxes to a lower minimum, lies 6 meV per atom below the crystal.", "Against the structure on which the magnetic orders were first compared, the lowest one's relaxation shifts atoms by up to 0.04 Å."]}, "run_times": {"this_property": ["PBEsol+U single point, 3 runs (28 atoms, spin-polarised): from 13 s (36 k-points) to 76 s (150 k-points) on 4 vCPUs (AMD EPYC), summing to 1.8 min.", "PBEsol+U single point (28 atoms, 256 k-points, spin-polarised): 24 s on 16 vCPUs (AMD EPYC).", "PBEsol+U search for the lowest filling of the orbitals (28 atoms, 8 k-points, spin-polarised, light settings): 64 s on 4 vCPUs (AMD EPYC).", "PBEsol+U relaxation (28 atoms, 64 k-points, spin-polarised, 7 steps): 22 s on 16 vCPUs (AMD EPYC).", "PBEsol+U single point with band energies, 2 runs (28 atoms, 150 k-points, spin-polarised): 20 s (bands at 24 k-points) and 30 s (bands at 68 k-points) on 16 vCPUs (AMD EPYC).", "PBEsol+U DFPT Γ-point phonons, permittivity and Born charges with their ground state (28 atoms, 150 k-points, 1,960-point k-mesh for the field's response in a reduced basis, spin-polarised): 90 min on 32 vCPUs (AMD EPYC).", "PBEsol+U DFPT permittivity and Born charges with their ground state (28 atoms, 490 k-points, 3,072-point k-mesh for the field's response in a reduced basis, spin-polarised): 2.5 h on 32 vCPUs (Intel Xeon).", "Together these used 129 vCPU-hours."]}}